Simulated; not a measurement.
{"formula": "LaCoPO", "space_group": "P4/nmm", "property": "relaxed structure and formation energy", "method": {"name": "r²SCAN", "program": "dft", "known_error": "On magnetic metals in our tests, it missed measured formation enthalpies by 0.08 eV per atom and volumes by 2% on average. Its competing phases and elements may have used any of our builds. Put on one zero, their energies agreed within 0.13 meV per atom in nine of ten, but about one magnetic run in fifty ended in another state."}, "notes": ["A learned potential took the relaxation's first steps, and DFT finished it. No distortion of lower symmetry was looked for, except any that an order of spins or orbitals brings, so the crystal may be unstable against one.", "The hull is built from a list of measured and predicted phases of these elements, in the same method. Most of those were relaxed by a learned potential and then loosely by DFT, which in a few left the potential's cell as it was.", "In our tests the cohesive energies of 22 transition metals missed by 0.4 eV per atom on average, and a compound carries its elements' errors in proportion.", "The states at the Fermi level are averaged over about 0.1 eV.", "Our list of phases has no other structure of this formula, so none was compared.", "r²SCAN can give a metal moments that are too large, or that the real one lacks, and can choose the wrong order."], "caution": "Some of these results are doubtful; see the notes after them.", "structure": {"origin_choice": 2, "cell": {"a": 3.942, "c": 8.415}, "sites": [["La", "2c", 0.25, 0.25, 0.3481], ["Co", "2a", 0.75, 0.25, 0], ["P", "2c", 0.25, 0.25, 0.8775], ["O", "2b", 0.75, 0.25, 0.5]], "relaxed_in": "r²SCAN", "before_relaxation": {"source": "a calculated one from the Materials Project", "space_group": "P4/nmm", "origin_choice": 2, "cell": {"a": 3.991, "c": 8.265}, "sites": [["La", "2c", 0.25, 0.25, 0.3469], ["Co", "2a", 0.75, 0.25, 0], ["P", "2c", 0.25, 0.25, 0.8816], ["O", "2b", 0.75, 0.25, 0.5]]}}, "values": {"formation_energy_eV_per_atom": -2.094, "energy_above_hull_meV_per_atom": 0, "cohesive_energy_eV_per_atom": 5.82, "band_gap_eV": 0.0, "states_at_fermi_level_per_eV_per_atom": 0.22, "unenhanced_sommerfeld_coefficient_mJ_per_K2_per_mol_of_atoms": 0.53, "density_g_per_cm3": 6.22, "volume_Å3_per_atom": 16.35, "magnetic_order": "ferromagnetic", "kind_of_order_is_decided_in_this_method": false, "net_moment_μB_per_formula_unit": 0.58, "dimensions_of_bonding": 3, "is_polar": false, "nearest_neighbours_Å": {"Co–P": 2.22, "La–O": 2.35}, "neighbours": {"La": "4 O at 2.35 Å and 4 P at 3.37 Å [LaO₄P₄ square antiprism; 1 more P at 3.96 Å]", "Co": "4 P at 2.22 Å and 4 Co at 2.79 Å [CoP₄ tetrahedron, angles 102 to 125°]", "P": "4 Co at 2.22 Å and 4 La at 3.37 Å", "O": "4 La at 2.35 Å"}, "shortest_distances_of_other_pairs_Å": {"La–Co": 3.53, "La–La": 3.78}, "lowest_mixture_of_other_formulas": [{"formula": "La2O3", "space_group": "P-3m1", "share_of_atoms": 0.417, "formation_energy_eV_per_atom": -3.683, "structure_is_from": "the Materials Project"}, {"formula": "LaCo2P2", "space_group": "I4/mmm", "share_of_atoms": 0.417, "formation_energy_eV_per_atom": -1.01, "structure_is_from": "the Materials Project"}, {"formula": "CoP", "space_group": "Pnma", "share_of_atoms": 0.167, "formation_energy_eV_per_atom": -0.505, "structure_is_from": "the Materials Project"}], "energy_above_that_mixture_meV_per_atom": -55}, "measured": ["The measured magnetic order is ferromagnetic, at 2 K, by SQUID magnetometry, on a powder (Sugawara et al., arXiv:0909.5641, 2009).", "The measured net moment is 0.33 μB per formula unit, at 2 K, from Arrott plots of the magnetisation, on a powder (Sugawara et al., arXiv:0909.5641, 2009).", "The measured Curie temperature is 44 K, from Arrott plots of the magnetisation, on a powder (Sugawara et al., arXiv:0909.5641, 2009).", "Another published value of the Curie temperature is 33.2 K, by muon spin spectroscopy, on a powder (Prando et al., arXiv:1212.5087, 2012).", "A real order can be non-collinear, or repeat over a longer distance than any of the few arrangements that are calculated.", "A measured moment includes the orbital part, which a calculation without spin–orbit coupling leaves out.", "Measured: band gap 0 eV (metallic, no gap).", "Measured: net moment 0.0825 μB/atom (at 2 K, from Arrott plots of the magnetisation, on a powder).", "Measured: saturation moment per atom 0.075 μB (1111-type tetragonal, powder, 5 K, SQUID dc magnetization)."], "notes_on_the_results": {"notes": ["Through its 4 P and 4 O, La shares faces with 4 La, edges with 4 La and 4 Co, and corners with 4 La and 8 Co. Through its 4 P, Co shares edges with 4 La and 4 Co, and corners with 8 La and 4 Co (Co–P–Co 125°).", "The formation energy is relative to double hcp La, ferromagnetic fcc Co (lower in r²SCAN than its usual form), black P (measured enthalpies usually start from red P or else from white P, which lies higher) and O₂ molecules.", "The relaxed crystal is itself among the listed phases, one from the Materials Project, and the Materials Project or the COD lists a sample in its space group.", "The magnetic order is undecided, since the lowest states are too close to rank with confidence."]}, "run_times": {"relaxation_and_ground_state": ["r²SCAN single point, 8 runs (8 atoms): from 9 s (384 k-points, light settings) to 24 s (648 k-points, spin-polarised) on 4 vCPUs, summing to 2.1 min.", "r²SCAN single point, 10 runs (spin-polarised): from 5 s (16 atoms, 196 k-points, light settings) to 25 s (32 atoms, 96 k-points, light settings) on 16 vCPUs (AMD EPYC), summing to 2.3 min.", "r²SCAN relaxation (8 atoms, 294 k-points, spin-polarised, 6 steps): 8 s on 16 vCPUs (AMD EPYC).", "r²SCAN single point (8 atoms, 384 k-points, spin-polarised, light settings): 77 s on 4 vCPUs (Intel Xeon).", "r²SCAN single point with band energies (8 atoms, 648 k-points, bands at 164 k-points, spin-polarised): 11 s on 16 vCPUs (AMD EPYC).", "Together these used 56 vCPU-minutes."]}}